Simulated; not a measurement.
{"formula": "Cu2ZnGeSe2S2", "space_group": "Fmm2", "property": "surface energy and band edges", "of": {"face": "(1 1 1)", "terminations": ["half a plane of Zn, with S at 0.68 Å beneath it as cut", "half a plane of Zn, with Se at 0.57 Å beneath it as cut"]}, "method": {"name": "r²SCAN on a slab, with HSE06 for the band edges that are marked so", "program": "dft", "known_error": "In our tests on ten faces, ionisation energies were on average 0.4 eV off in HSE06 and 0.8 in r²SCAN, and up to 1.1 and 1.7 too low (MgO), and seven faces' affinities 0.3 and 0.4 eV off on average, and up to 0.9 and 1.2; the surface energy is untested."}, "notes": ["The cut leaves half of one plane on each side, and a face that ends in a whole plane can have very different values.", "The cut breaks 3.0 Cu–S (2.27 Å), 3.0 Cu–Se (2.41 Å), 3.0 Zn–S (2.37 Å) and 3.0 Zn–Se (2.46 Å) bonds per nm², for the two new faces together.", "The slab's two sides differ, so its energy and stress are their means, and any pair of numbers is in the order of the terminations.", "The slab is bare and stoichiometric. A learned potential (PET-OMat) chose its cut and starting positions, from which r²SCAN relaxed it, with its middle held. A reconstruction may have been missed.", "The remaining notes are on the crystal's structure and ground state.", "r²SCAN puts Cu's and Ag's filled d levels too high, so such a compound's gap is typically 0.6 to 1.1 eV too narrow, and can close."], "caution": "Some of these results are doubtful; see the notes after them.", "structure": {"cell": {"a": 7.619, "b": 7.723, "c": 10.919}, "sites": [["Cu", "8b", 0.25, 0.25, 0], ["Zn", "4a", 0, 0, 0.2289], ["Ge", "4a", 0, 0, 0.7338], ["Se", "8c", 0, 0.2466, 0.8647], ["S", "8d", 0.2404, 0, 0.6087]], "relaxed_in": "r²SCAN", "starting_structure": "a calculated one from the Materials Project", "slab": {"atoms": 80, "thickness_A": 24.3, "surface_cell": {"a": 6.66, "b": 10.2, "gamma": 103.0}}}, "values": {"mean_surface_energy_J_per_m2": 0.55, "ionisation_energy_eV": [5.33, 4.74], "electron_affinity_eV": [4.93, 4.34], "ionisation_energy_hse06_eV": [5.9, 5.22], "electron_affinity_hse06_eV": [4.75, 4.07], "mean_tensile_surface_stress_averaged_over_directions_N_per_m": -0.2, "outer_atoms_move_out_from_slab_middle_A": [{"Zn": -1.67}, {"Zn": -1.13}]}, "ground_state": {"method": "r²SCAN", "program": "dft", "energy_above_hull_meV_per_atom": 16, "magnetic_order": "none"}, "notes_on_the_results": {"notes": ["Relaxing moves Zn atoms by up to 1.7 Å, so the values are of a face that has rearranged, and may no longer end as it was cut.", "The remaining notes are on the crystal's structure and ground state.", "Another structure of this formula, one from the Materials Project in space group Pmn2_1, lies 9 meV per atom below the crystal."]}, "run_times": {"this_property": ["The learned potential PET-OMat, first guess at the structure, which DFT may not use (8 atoms): 9 s on 4 vCPUs (AMD EPYC).", "The learned potential PET-OMat, screening and relaxations of candidate slabs, 4 runs (at most 128 atoms): from 31 s (1 face) to 4.6 min (13 faces) on 16 vCPUs (AMD EPYC), summing to 7.0 min.", "r²SCAN single point, 18 runs: from 18 s (8 atoms, 1,458 k-points) to 7.4 min (80 atoms, 54 k-points, cell with vacuum) on 16 vCPUs (AMD EPYC), summing to 26 min.", "r²SCAN single point, 5 runs: from 20 s (8 atoms, 225 k-points) to 57 s (24 atoms, 16 k-points, cell with vacuum) on 4 vCPUs, summing to 2.8 min.", "r²SCAN relaxation in a fixed cell, 7 runs (cell with vacuum): from 21 s (24 atoms, 16 k-points, 4 steps) to 3.6 min (80 atoms, 12 k-points, 7 steps) on 16 vCPUs (AMD EPYC), summing to 8.3 min.", "HSE06 single point with band energies (8 atoms, 5×5×5 k-mesh, bands at 3 k-points): 50 s on 16 vCPUs (AMD EPYC).", "r²SCAN single point with band energies, 2 runs (8 atoms, bands at 1 k-point): 14 s (5×5×5 k-mesh) and 15 s (128 k-points) on 4 vCPUs (AMD EPYC).", "r²SCAN single point with band energies, 2 runs (cell with vacuum): 79 s (40 atoms, 25 k-points, bands at 20 k-points) and 3.2 min (80 atoms, 15 k-points, bands at 17 k-points) on 16 vCPUs (AMD EPYC).", "HSE06 single point, 3 runs (cell with vacuum): from 62 s (24 atoms, 9 k-points) to 2.7 min (48 atoms, 6 k-points) on 16 vCPUs (AMD EPYC), summing to 5.3 min.", "Together these used 14 vCPU-hours.", "These runs were for 5 cuts of its faces together."]}}